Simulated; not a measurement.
{"formula": "LaCeO2Se", "space_group": "P3m1", "property": "band gap", "method": {"name": "HSE06, without phonons or spin–orbit coupling", "program": "dft", "known_error": "We have no test on such magnets, and in our tests on 44 magnetic insulators of 3d metals HSE06 missed the measured gap by 0.7 eV on average."}, "notes": ["The least direct gap is taken within one spin.", "The remaining notes are on the crystal's structure and ground state.", "r²SCAN leaves the 4f electron of trivalent Ce at the Fermi level, which can make an insulator a metal. A partly filled 4f shell has several states in r²SCAN, and a calculation can end in one that is up to 0.1 eV per atom above the lowest.", "r²SCAN can choose the wrong magnetic order, or give one to a crystal that really has none."], "caution": "The crystal's structure or ground state is in some doubt; see the notes after the results.", "values": {"band_gap_eV": 2.64, "gap_type": "indirect", "valence_top_at": "Γ", "conduction_bottom_at": "K", "least_direct_gap_eV": 2.73, "least_direct_gap_at": "K"}, "structure": {"cell": {"a": 4.061, "c": 7.136}, "sites": [["La", "1a", 0, 0, 0], ["Ce", "1b", "1/3", "2/3", 0.4219], ["O", "1a", 0, 0, 0.3368], ["O", "1b", "1/3", "2/3", 0.0888], ["Se", "1c", "2/3", "1/3", 0.7072]], "relaxed_in": "r²SCAN", "starting_structure": "a calculated one from the Open Quantum Materials Database"}, "ground_state": {"method": "r²SCAN", "program": "dft", "energy_above_hull_meV_per_atom": 1, "band_gap_eV": 0.53, "magnetic_order": "ferromagnetic", "kind_of_order_is_decided_in_this_method": false}, "notes_on_the_results": {"notes": ["Both edges belong to the majority spin.", "The remaining notes are on the crystal's structure and ground state.", "The magnetic order is undecided, since the lowest states are too close to rank with confidence.", "The gap depends on the order: in r²SCAN and on the same k-points, another state, with opposed spins and no net moment, has a gap that is 0.06 eV wider."]}, "run_times": {"this_property": ["HSE06 single point with band energies (5 atoms, 75 k-points, bands at 6 k-points, spin-polarised): 99 s on 16 vCPUs (Intel Xeon)."]}}